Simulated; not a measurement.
{"formula": "CsRb2MoCl8", "space_group": "P2/m", "property": "magnetic ground state among collinear orders", "method": {"name": "r²SCAN+U+rVV10 (U = 2.7 eV on Mo)", "program": "dft", "known_error": "On oxides and halides with a U in our tests, it told rightly whether a magnet has a net moment or is an antiferromagnet in 158 of 184, missed measured ordered moments by 0.3 μB on average, and gave an order to 10 of 11 that really have none. Its competing phases and elements may have used any of our builds. Put on one zero, their energies agreed within 0.13 meV per atom in nine of ten, but about one magnetic run in fifty ended in another state."}, "notes": ["The moments are spins alone, and a site's is that within a sphere whose radius is about 0.4 of its atom's shortest bond. That holds only a third to three quarters of a 4d or 5d ion's spin.", "With a U, an order of the d orbitals can distort a crystal far more than it really does."], "caution": "Some of these results are doubtful; see the notes after them.", "values": {"magnetic_order": "ferromagnetic", "kind_of_order_is_decided_in_this_method": false, "net_moment_μB_per_formula_unit": 2.0, "magnetisation_T": 0.067, "site_moments_μB": {"Mo": 1.45}, "spin_polarisation_at_fermi_level_percent": -2, "list_of_orders": [{"order": "spins opposed in none of the Mo–Mo pairs at 5.66 Å, all at 6.83 Å and all at 9.36 Å", "energy_meV_per_magnetic_atom": -0.2}, {"order": "spins opposed in none of the Mo–Mo pairs at 5.66 Å, all at 6.83 Å and none at 9.36 Å", "energy_meV_per_magnetic_atom": -0.2}, {"order": "spins opposed in none of the Mo–Mo pairs at 5.66 Å, none at 6.83 Å and all at 9.36 Å", "energy_meV_per_magnetic_atom": 0.0}, {"order": "spins opposed in none of the Mo–Mo pairs at 5.66 Å, none at 6.83 Å and half at 9.36 Å", "energy_meV_per_magnetic_atom": 0.0}, {"order": "parallel spins", "energy_meV_per_magnetic_atom": 0}, {"order": "spins opposed in all of the Mo–Mo pairs at 5.66 Å, all at 6.83 Å and all at 9.36 Å", "energy_meV_per_magnetic_atom": 3.1}]}, "structure": {"cell": {"a": 5.641, "b": 6.838, "c": 9.372, "beta": 106.2}, "sites": [["Cs", "1a", 0, 0, 0], ["Rb", "2n", 0.3562, 0.5, 0.6889], ["Mo", "1c", 0, 0, 0.5], ["Cl", "2m", 0.3516, 0, 0.7231], ["Cl", "2n", 0.2417, 0.5, 0.0005], ["Cl", "4o", -0.1755, 0.245, 0.6195]], "relaxed_in": "r²SCAN+U+rVV10 (U = 2.7 eV on Mo)", "starting_structure": "a calculated one from the Alexandria database"}, "ground_state": {"method": "r²SCAN+U+rVV10", "program": "dft", "energy_above_hull_meV_per_atom": 56}, "notes_on_the_results": {"notes": ["By their coarse meshes of k-points, the list's energies can be several meV off.", "The polarisation is averaged over about 0.1 eV, and is negative since it favours the minority spin.", "The magnetic order is undecided, since the lowest states are too close to rank with confidence. One of them has opposed spins and no net moment, and the values are for another.", "No state is clearly lower than this one, of those found from 14 collinear starts. The list's distances and energies, per Mo, are from rougher runs with fewer k-points, on the structure relaxed from parallel spins. With the two compared states relaxed and with the full k-points, the best other state lies 0.2 meV per Mo lower. That is so slight that parallel spins are shown by convention. The list leaves out further states, from +3.2 up.", "The electrons with a U may settle in several states, and this is the lowest that a search found in this cell. The orbitals with a U have less symmetry than the starting structure, and the atoms were free to follow.", "The crystal comes out as a metal with its U, which suits insulators: a U favours moments, and an order of charges or orbitals that would open a gap can be missed."]}}